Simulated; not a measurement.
{"formula": "Fe3Al2Si4", "space_group": "Cmcm", "property": "relaxed structure and ground state", "method": {"name": "optB86b-vdW", "program": "VASP 6.6.1", "in_general": "The crystal is relaxed with density functional theory in VASP, a plane-wave PAW code, using optB86b-vdW, a nonlocal van der Waals functional, with spin. DFT starts from a learned potential's guess (PET-MAD or PET-OMat) where that lies near the starting structure, and from the starting structure too where the guess goes far. A few collinear magnetic orders are tried wherever a moment survives, and the relaxation keeps the starting symmetry unless such an order lowers it. All this is at 0 K, for perfectly ordered crystals, without zero-point energy, spin–orbit coupling or a Hubbard U. VASP gives the energies, forces and stresses, and our own optimiser moves the atoms and the cell, with the stress corrected for the finite cutoff."}, "values": {"volume_Å3_per_atom": 12.38, "density_g_per_cm3": 4.98, "band_gap_eV": 0.0, "magnetic_order": "none"}, "structure": {"cell": {"a": 3.641, "b": 12.181, "c": 10.048}, "sites": [["Fe", "4c", 0, 0.1469, 0.25], ["Fe", "8f", 0, 0.3502, 0.1256], ["Al", "8f", 0, 0.4429, 0.6092], ["Si", "4c", 0, 0.7587, 0.25], ["Si", "4c", 0, 0.9542, 0.25], ["Si", "8f", 0, 0.1801, 0.0137]], "relaxed_in": "optB86b-vdW", "starting_structure": "a measured one from the Crystallography Open Database", "before_relaxation": {"space_group": "Cmcm", "cell": {"a": 3.669, "b": 12.385, "c": 10.147}, "sites": [["Fe", "4c", 0, 0.1472, 0.25], ["Fe", "8f", 0, 0.351, 0.1254], ["Al", "8f", 0, 0.4425, 0.6086], ["Si", "4c", 0, 0.7604, 0.25], ["Si", "4c", 0, 0.9552, 0.25], ["Si", "8f", 0, 0.1809, 0.015]]}}, "measured": ["Measured at 293 K: a = 3.669 Å, b = 12.385 Å and c = 10.147 Å (Yanson et al., Acta Crystallographica C, 1996; COD 2005762). The relaxed volume is 3.4% smaller. In the measured cell, the relaxed fractional coordinates put every atom within 0.03 Å of its measured place."], "notes_on_the_results": {"notes": ["Relaxed Fe₃Al₂Si₄: space group Cmcm, 18 atoms in the primitive cell, 12.38 Å³ per atom, 4.98 g/cm³", "Neighbours: Fe1 has 5 Si (2 at 2.27, 1 at 2.35 and 2 at 2.41 Å), 4 Al at 2.55 Å and 2 Fe at 2.77 Å. Fe2 has 7 Si at 2.33 to 2.55 Å, 2 Fe at 2.50 and 2.77 Å and 2 Al at 2.53 and 2.62 Å. Al has 4 Fe (1 at 2.53, 2 at 2.55 and 1 at 2.62 Å), 5 Si (2 at 2.55, 2 at 2.62 and 1 at 2.83 Å) and 2 Al at 2.60 and 2.83 Å. Si1 has 6 Fe (2 at 2.27 and 4 at 2.47 Å), 3 Si (1 at 2.38 and 2 at 2.75 Å) and 2 Al at 2.83 Å. Si2 has 5 Fe (1 at 2.35 and 4 at 2.55 Å), 1 Si at 2.38 Å and 4 Al at 2.62 Å. Si3 has 4 Fe (2 at 2.33, 1 at 2.36 and 1 at 2.41 Å), 3 Si (2 at 2.51 and 1 at 2.75 Å) and 2 Al at 2.55 Å.", "Elemental Fe couldn't be calculated in optB86b-vdW, so there is no formation energy.", "Magnetism: no moments. No lower state came from starting with parallel or opposed spins.", "Band gap (optB86b-vdW): none, so it is a metal. Its electrons could fill whole bands, but these overlap the next by at least 1.44 eV. The density of states at the Fermi level, averaged over about 0.1 eV, is 0.23 per eV per atom."]}, "run_times": {"this_calculation": ["VASP, optB86b-vdW single point, 20 runs: from 64 s (18 atoms, 108 k-points, light settings) to 14 min (36 atoms, 72 k-points, spin-polarised, light settings) on 32 vCPUs, summing to 82 min.", "The learned potential PET-OMat, finite-difference Hessian to precondition DFT's relaxation (18 atoms): 13 s on 4 vCPUs (AMD EPYC).", "VASP, optB86b-vdW relaxation (18 atoms, 96 k-points, 4 steps): 5.6 min on 32 vCPUs (AMD EPYC).", "VASP, optB86b-vdW single point with band energies (18 atoms, 192 k-points, bands at 131 k-points): 8.0 min on 32 vCPUs (AMD EPYC).", "Together these used 51 vCPU-hours."]}}